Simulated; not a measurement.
{"formula": "BiPdTe", "space_group": "P2_13", "property": "shifts of the vibrations at Γ with pressure", "method": {"name": "harmonic modes at Γ, from force constants by displacements in r²SCAN+rVV10, in cells with 2% less and more volume, with the shape and atoms relaxed", "program": "The DFT code, with our own scripts for the modes and their slopes", "known_error": "In our only test on a metal, Sb, the slope was nearly twice the measured one, while in 14 insulators without moments, half of 62 measured slopes, all under 10 cm⁻¹ per GPa, were met within 0.4."}, "notes": ["A Grüneisen parameter is −d ln ν/d ln V, and a slope is that times the frequency over the bulk modulus, both at zero pressure and 0 K.", "In our tests, two codes' Grüneisen parameters differed by up to 0.15 for lines above 170 cm⁻¹, and mostly by up to 0.4 for those from 90 to 150, and none under 90 was compared. For a line near 90 cm⁻¹ that pressure softens fast, they were −5.9 and −4.4.", "In our tests on 20 non-magnetic metals in r²SCAN, 1.5 times the k-points along each axis changed the highest line's Grüneisen parameter by 3% or less in 18, and by 10 and 14% in the other two.", "The k-points can move a metal's low modes far: in our tests a denser mesh raised one by half in one metal, and made a large imaginary one real in another.", "The vibrations are calculated without spin–orbit coupling, which can shift them with such heavy atoms."], "caution": "Some of these results are doubtful; see the notes after them.", "values": {"highest_mode_slope_cm-1_per_GPa": 4.4, "highest_mode_gruneisen_parameter": 2.3, "least_gruneisen_parameter_of_modes_from_50_cm-1": -0.2, "modes": [{"frequency_cm-1": 51, "symmetry": "T", "allowed_in": "Raman and infrared", "gruneisen_parameter": -0.2, "slope_cm-1_per_GPa": -0.1, "kinetic_energy_and_motion": "Bi 56%, Te 28%, Pd 16%"}, {"frequency_cm-1": 56, "symmetry": "A", "allowed_in": "Raman", "gruneisen_parameter": 1.1, "slope_cm-1_per_GPa": 0.7, "kinetic_energy_and_motion": "Bi 66%, Te 27%"}, {"frequency_cm-1": 65, "symmetry": "E", "allowed_in": "Raman", "gruneisen_parameter": 0.8, "slope_cm-1_per_GPa": 0.6, "kinetic_energy_and_motion": "Bi 61%, Pd 27%"}, {"frequency_cm-1": 81, "symmetry": "T", "allowed_in": "Raman and infrared", "gruneisen_parameter": 0.7, "slope_cm-1_per_GPa": 0.7, "kinetic_energy_and_motion": "Bi 66%, Pd 23%"}, {"frequency_cm-1": 102, "symmetry": "E", "allowed_in": "Raman", "gruneisen_parameter": 1.9, "slope_cm-1_per_GPa": 2.3, "kinetic_energy_and_motion": "Te 62%, Bi 30%"}, {"frequency_cm-1": 103, "symmetry": "T", "allowed_in": "Raman and infrared", "gruneisen_parameter": 1.9, "slope_cm-1_per_GPa": 2.2, "kinetic_energy_and_motion": "Te 54%, Bi 34%"}, {"frequency_cm-1": 121, "symmetry": "A", "allowed_in": "Raman", "gruneisen_parameter": 1.2, "slope_cm-1_per_GPa": 1.7, "kinetic_energy_and_motion": "Te 43%, Bi 33%, Pd 24%"}, {"frequency_cm-1": 123, "symmetry": "T", "allowed_in": "Raman and infrared", "gruneisen_parameter": 1.7, "slope_cm-1_per_GPa": 2.5, "kinetic_energy_and_motion": "Te 47%, Bi 40%"}, {"frequency_cm-1": 133, "symmetry": "T", "allowed_in": "Raman and infrared", "gruneisen_parameter": 1.6, "slope_cm-1_per_GPa": 2.5, "kinetic_energy_and_motion": "Te 41%, Bi 36%, Pd 23%"}, {"frequency_cm-1": 136, "symmetry": "A", "allowed_in": "Raman", "gruneisen_parameter": 1.6, "slope_cm-1_per_GPa": 2.5, "kinetic_energy_and_motion": "Pd 70%, Te 30%"}, {"frequency_cm-1": 140, "symmetry": "T", "allowed_in": "Raman and infrared", "gruneisen_parameter": 2.0, "slope_cm-1_per_GPa": 3.3, "kinetic_energy_and_motion": "Pd 66%, Te 31%; stretches Pd–Te and Pd–Bi"}, {"frequency_cm-1": 155, "symmetry": "T", "allowed_in": "Raman and infrared", "gruneisen_parameter": 2.5, "slope_cm-1_per_GPa": 4.6, "kinetic_energy_and_motion": "Pd 61%, Te 33%; stretches Pd–Te"}, {"frequency_cm-1": 158, "symmetry": "E", "allowed_in": "Raman", "gruneisen_parameter": 2.7, "slope_cm-1_per_GPa": 5.1, "kinetic_energy_and_motion": "Pd 64%, Te 26%; stretches Pd–Te and Pd–Bi"}, {"frequency_cm-1": 162, "symmetry": "T", "allowed_in": "Raman and infrared", "gruneisen_parameter": 2.3, "slope_cm-1_per_GPa": 4.4, "kinetic_energy_and_motion": "Pd 62%, Te 26%; stretches Pd–Te and Pd–Bi"}], "bulk_modulus_GPa": 85}, "structure": {"cell": {"a": 6.688}, "sites": [["Bi", "4a", 0.3688, 0.3688, 0.3688], ["Pd", "4a", 0.0038, 0.0038, 0.0038], ["Te", "4a", 0.626, 0.626, 0.626]], "relaxed_in": "r²SCAN+rVV10", "starting_structure": "a calculated one from the Materials Project"}, "ground_state": {"method": "r²SCAN+rVV10", "program": "dft", "energy_above_hull_meV_per_atom": 0, "magnetic_order": "none"}, "notes_on_the_results": {"notes": ["If it's really a metal, free electrons largely hide the infrared lines.", "A separate calculation of its harmonic spectrum, by frozen waves, found no imaginary mode at its own wavevectors."]}, "run_times": {"this_property": ["r²SCAN+rVV10 relaxation in a fixed cell, 3 runs (12 atoms, 432 k-points): from 21 s (4 steps) to 52 s (3 steps) on 16 vCPUs, summing to 1.7 min.", "r²SCAN+rVV10 finite-difference Γ-point phonons with their ground state, 3 runs (12 atoms, 432 k-points): 6.5 to 13 min each on 16 vCPUs, summing to 29 min.", "Together these used 8.3 vCPU-hours."]}}